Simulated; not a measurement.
{"formula": "ZrO2", "space_group": "P2_1/c", "property": "a dopant's or impurity's charge states, levels and formation energy", "of": {"defect": "H on O's site", "site": ["O", "4e", 0.4311, 0.167, 0.6554]}, "series": ["Guests on O's site in ZrO2 (P2_1/c)", "H on O's site in different crystals"], "results": {"r²SCAN": {"method": {"name": "r²SCAN supercell at one k-point, searched from several starting structures in PBEsol, corrected for its size, and set against HSE06's band edges, with the energies of the states that are stable or nearly so from a larger supercell of 144 atoms", "program": "VASP 6.6.1 for the supercells and the alignment of the band edges, and our DFT code for the host's permittivities, gap in HSE06 and competing phases, with our own scripts for the search, the relaxations and the size correction", "known_error": "As it's run here, 16 levels of single donors were 0.12 eV from measured ones on average, or 39% of their mean depth. It gave no value for 4 more, which may be the harder ones. The tests of the method as it's run here weren't blind: the calculation, and our rules for which values count, were refined after results on those cases had been seen, though nothing was fitted to them. With earlier builds and no larger supercell, a blind test missed our pass mark on 20 donors, whose depths were 0.15 eV from measured ones on average (75% of the mean depth). Formation energies were checked only for 8 interstitial 3d metals in Si, and were 0.43 eV (16%) from measured ones on average, and mostly too low.", "formation_energies": "They are VASP's, all lowered by 0.10 eV, which is our DFT code's difference from it on single points at a charge of +1, each with its own elements. That is because VASP's PAW files here are lighter."}, "values": {"host_band_gap_in_HSE06_eV": 5.21, "stable_charges": [1, 0, -1], "transition_levels": [{"charges": "+1/0", "rests_on": "the carrier's orbital in the distorted cell without it, which avoids self-interaction", "above_valence_band_eV": 4.62, "below_conduction_band_eV": 0.59, "kind": "electron localised at the defect"}, {"charges": "0/-1", "above_valence_band_eV": null, "below_conduction_band_eV": null}], "formation_energy_with_fermi_level_at_valence_band_top_eV": {"+1": -3.6, "0": 1.02, "-1": 6.13}, "formation_energy_with_fermi_level_in_mid_gap_eV": -0.99, "growth_for_these_energies": {"favours_the_defect": "most", "chemical_potentials_from_elements_at_0_K_eV": {"H": -0.71, "O": -5.38}, "in_equilibrium_with": ["solid ZrH₂ from the Materials Project"]}, "unpaired_electrons": {"+1": 0, "0": 1, "-1": 0}, "capture_of_a_carrier": {"charge_before": 0, "captures": "hole", "zero_phonon_line_eV": 4.62, "relaxation_energy_eV": 0.76, "mean_phonon_energy_meV": 72, "huang_rhys_factor": 10.5, "classical_barrier_to_nonradiative_capture_eV": 4.87, "emission_peak_if_radiative_eV": 3.85, "emission_width_at_300_K_eV": 0.59}}, "bader_charges": {"method": "Bader's partition of r²SCAN's density in our DFT code, on VASP's structures and spins, in units of e. They are usually much smaller than formal charges.", "by_the_cell's_charge": {"+1": {"guest": -0.63, "atom_that_it_replaces": -1.32, "nearest_neighbours": [{"element": "Zr", "count": 3, "mean_charge": 2.65, "in_the_perfect_crystal": 2.69}, {"element": "O", "count": 2, "mean_charge": -1.34, "in_the_perfect_crystal": -1.34}]}, "−1": {"guest": -0.69, "atom_that_it_replaces": -1.32, "nearest_neighbours": [{"element": "Zr", "count": 3, "mean_charge": 2.46, "in_the_perfect_crystal": 2.69}, {"element": "O", "count": 1, "mean_charge": -1.33, "in_the_perfect_crystal": -1.32}]}}}, "second_code": {"method": "Our DFT code repeated the stable states in r²SCAN as single points on VASP's structures and spins, with its own PAW files and its own energies of the elements. It then searched each for a lower electronic state, with the spin free and the atoms held. The structures, the band edges, any change in a larger supercell and any hydrogen-like estimate are taken from the first calculation, so those aren't checked. For a localised carrier only the closed shell at its structure was repeated, since its energy is taken from that.", "levels_above_valence_band": {"(+1/0)": {"VASP_eV": 4.62, "dft_eV": 4.62, "difference_as_percent_of_the_gap": 0.1}}, "formation_energy_from_the_elements_in_mid_gap": {"VASP_eV": 3.78, "dft_eV": 3.67, "difference_as_percent": -2.8}, "search_by_charge": {"+1": "It found no state more than 0.05 eV lower.", "−1": "It found no state more than 0.05 eV lower."}}}, "HSE06": {"method": {"name": "HSE06 supercell at one k-point, with the atoms relaxed from where r²SCAN left them after a search in PBEsol, and corrected for its size, with r²SCAN's changes of energy in a larger supercell of 144 atoms", "program": "Our DFT code, after the semilocal runs in VASP 6.6.1, with our own scripts for the search, the relaxations and the size correction", "known_error": "As it's run here, 19 levels of single donors were 0.10 eV from measured ones on average, or 32% of their mean depth. It gave no value for 1 more, which may be the harder ones. The tests of the method as it's run here weren't blind: the calculation, and our rules for which values count, were refined after results on those cases had been seen, though nothing was fitted to them. With an earlier build of VASP, no larger supercell and the atoms held, a blind test missed our pass mark on 20 donors, whose depths were 0.13 eV from measured ones on average (59% of the mean depth)."}, "values": {"host_band_gap_eV": 5.29, "stable_charges": [1, 0, -1], "transition_levels": [{"charges": "+1/0", "above_valence_band_eV": 4.9, "below_conduction_band_eV": 0.39}, {"charges": "0/-1", "above_valence_band_eV": 5.12, "below_conduction_band_eV": 0.17}], "capture_of_a_carrier": {"charge_before": 0, "captures": "hole", "zero_phonon_line_eV": 4.9, "relaxation_energy_eV": 0.89, "mean_phonon_energy_meV": 69, "huang_rhys_factor": 12.9, "classical_barrier_to_nonradiative_capture_eV": 4.51, "emission_peak_if_radiative_eV": 4.01, "emission_width_at_300_K_eV": 0.63}}}, "DD-RSH-CAM": {"method": {"name": "DD-RSH-CAM supercell at one k-point, with the atoms relaxed from where r²SCAN left them after a search in PBEsol, and corrected for its size, with r²SCAN's changes of energy in a larger supercell of 144 atoms", "program": "Our DFT code, after the semilocal runs in VASP 6.6.1, with our own scripts for the search, the relaxations and the size correction", "known_error": "As it's run here, 20 levels of single donors were 0.15 eV from measured ones on average, or 50% of their mean depth, and mostly too deep. The tests of the method as it's run here weren't blind: the calculation, and our rules for which values count, were refined after results on those cases had been seen, though nothing was fitted to them. With an earlier build of VASP, no larger supercell and the atoms held, a blind test missed our pass mark on 17 donors, whose depths were 0.19 eV from measured ones on average (79% of the mean depth)."}, "values": {"host_band_gap_eV": 6.33, "stable_charges": [1, 0, -1], "transition_levels": [{"charges": "+1/0", "above_valence_band_eV": 5.6, "below_conduction_band_eV": 0.73}, {"charges": "0/-1", "above_valence_band_eV": 5.85, "below_conduction_band_eV": 0.48}], "capture_of_a_carrier": {"charge_before": 0, "captures": "hole", "zero_phonon_line_eV": 5.6, "relaxation_energy_eV": 0.96, "mean_phonon_energy_meV": 71, "huang_rhys_factor": 13.5, "classical_barrier_to_nonradiative_capture_eV": 5.63, "emission_peak_if_radiative_eV": 4.64, "emission_width_at_300_K_eV": 0.65}}}}, "agreement": "The functionals r²SCAN, HSE06 and DD-RSH-CAM agree that this defect can turn positive (a donor level) or negative (an acceptor level), and that it is stable at a charge of +1, 0 and −1. A level counts here however deep it is, and needn't dope the crystal. Of the levels that can be compared, (+1/0) differs most: r²SCAN, HSE06 and DD-RSH-CAM put it 89%, 93% and 88% of the way up their gaps, and differ by 5% of the gap. Levels that aren't settled in r²SCAN are left out of this comparison, and may differ more. These results aren't independent: the hybrids start from r²SCAN's structures and spins, or from each other's, and try no other charge, and r²SCAN takes HSE06's band edges.", "formation_energy_from_the_elements_in_mid_gap": {"about": "The guest comes from its element at 0 K, and any atom that it replaces returns to its own, so no compound limits their chemical potentials. The Fermi level is in the middle of HSE06's gap, and each method has its own lowest charge there. The elements have r²SCAN's structures and magnetic orders in each method, but for weak moments and moves worth under 0.05 eV, and any change that r²SCAN found in a larger supercell is added in each. Unless it's noted otherwise, the r²SCAN and rev-vdW-DF2 values are VASP's, shifted by our DFT code's difference from it on single points in r²SCAN. The HSE06 value comes from the same code and supercells as its levels, with no dispersion forces. The rev-vdW-DF2 value comes from single points in VASP on r²SCAN's structures and spins, at each charge within 0.5 eV of the lowest in r²SCAN. HSE06's and rev-vdW-DF2's formation energies haven't been checked against measurements.", "r²SCAN": {"program": "VASP, shifted towards our DFT code", "charge": 1, "energy_eV": 3.67}, "HSE06": {"program": "our DFT code", "charge": 1, "energy_eV": 3.46, "by_charge_with_fermi_level_at_valence_band_top_eV": {"+1": 0.81, "0": 5.71, "−1": 10.83}}, "rev-vdW-DF2": {"program": "VASP, shifted towards our DFT code", "charge": 1, "energy_eV": 3.74}, "agreement": {"on_the_sign": "they agree", "spread_eV": 0.28, "spread_as_percent_of_the_mean_size": 8}}, "explaining_quantities": {"about": "These are for the first supercell, and the charges that came out stable, except those whose energy is only an estimate. Each functional relaxes from the last one's structure, and stops once it's predicted to gain under 8 meV more (16 in r²SCAN, after its first step), so distances may be a few hundredths of an Å off its own minimum, or still the last one's. One k-point can split bonds that should be equal, by as much as 6% for a soft centre in a narrow gap, and so a splitting of that size doesn't show a real distortion. A guest's move off its site may be false too. Orbitals are Kohn–Sham ones at the supercell's one k-point, which misses the band edges, and count from that functional's own valence-band top with no correction for the cell's charge, so they aren't transition levels. The nearest atoms needn't all be bonded.", "host_band_edges_on_r²SCAN's_structure_with_the_mean_potentials_aligned": {"r²SCAN": {"valence_band_top_eV": 0.0, "conduction_band_bottom_eV": 4.15}, "HSE06": {"valence_band_top_eV": -0.7, "conduction_band_bottom_eV": 4.51}}, "host_static_permittivity_in_r²SCAN_principal_values": [16.5, 21.0, 22.8], "r²SCAN": {"moments_and_shares": "within VASP's atomic spheres", "nearest_atoms_of_the_replaced_atom_Å": {"Zr": [2.05, 2.07, 2.16], "O": [2.55]}, "by_charge": {"+1": {"no_atom_moved_in_this_functional": true, "nearest_atoms_Å": {"Zr": [2.14, 2.19, 2.21], "O": [2.44, 2.49]}, "guest_off_its_site_Å": 0.05, "largest_move_of_a_host_atom_Å": 0.14, "the_cell's_moment_μB": 0, "highest_filled_orbital": {"eV": -0.08, "percent_on_the_guest": 0}, "lowest_empty_orbital": {"eV": 4.29, "percent_on_the_guest": 0}}, "0": {"nearest_atoms_Å": {"Zr": [2.09, 2.12, 2.19], "O": [2.45, 2.53]}, "guest_off_its_site_Å": 0.08, "largest_move_of_a_host_atom_Å": 0.14, "percent_of_the_trapped_carrier_on_the_guest": 0}, "-1": {"nearest_atoms_Å": {"Zr": [2.07, 2.09, 2.17], "O": [2.46]}, "guest_off_its_site_Å": 0.26, "largest_move_of_a_host_atom_Å": 0.2, "the_cell's_moment_μB": 0, "highest_filled_orbital": {"eV": 3.84, "percent_on_the_guest": 0}, "lowest_empty_orbital": {"eV": 4.31, "percent_on_the_guest": 0}}}}, "HSE06": {"moments_and_shares": "Hirshfeld's and Voronoi's, in our DFT code", "nearest_atoms_of_the_replaced_atom_Å": {"Zr": [2.06, 2.06, 2.15], "O": [2.54]}, "by_charge": {"+1": {"nearest_atoms_Å": {"Zr": [2.13, 2.2, 2.21], "O": [2.45, 2.48]}, "guest_off_its_site_Å": 0.06, "largest_move_of_a_host_atom_Å": 0.14, "the_cell's_moment_μB": 0, "highest_filled_orbital": {"eV": -0.09, "percent_on_the_guest": 2}, "lowest_empty_orbital": {"eV": 5.44, "percent_on_the_guest": 2}}, "0": {"nearest_atoms_Å": {"Zr": [2.11, 2.13, 2.19], "O": [2.45, 2.51]}, "guest_off_its_site_Å": 0.09, "largest_move_of_a_host_atom_Å": 0.16, "the_cell's_moment_μB": 1, "moment_on_the_guest_μB": 0.02, "highest_filled_orbital": {"eV": 4.26, "percent_on_the_guest": 9}, "lowest_empty_orbital": {"eV": 5.43, "percent_on_the_guest": 3}}, "-1": {"nearest_atoms_Å": {"Zr": [2.05, 2.14, 2.18], "O": [2.47]}, "guest_off_its_site_Å": 0.31, "largest_move_of_a_host_atom_Å": 0.24, "the_cell's_moment_μB": 0, "highest_filled_orbital": {"eV": 4.32, "percent_on_the_guest": 9}, "lowest_empty_orbital": {"eV": 5.44, "percent_on_the_guest": 1}}}}, "DD-RSH-CAM": {"moments_and_shares": "Hirshfeld's and Voronoi's, in our DFT code", "nearest_atoms_of_the_replaced_atom_Å": {"Zr": [2.05, 2.07, 2.14], "O": [2.53, 2.56]}, "by_charge": {"+1": {"nearest_atoms_Å": {"Zr": [2.13, 2.2, 2.22], "O": [2.45, 2.48]}, "guest_off_its_site_Å": 0.06, "largest_move_of_a_host_atom_Å": 0.15, "the_cell's_moment_μB": 0, "highest_filled_orbital": {"eV": -0.07, "percent_on_the_guest": 13}, "lowest_empty_orbital": {"eV": 6.46, "percent_on_the_guest": 3}}, "0": {"nearest_atoms_Å": {"Zr": [2.12, 2.14, 2.19], "O": [2.45, 2.51]}, "guest_off_its_site_Å": 0.07, "largest_move_of_a_host_atom_Å": 0.17, "the_cell's_moment_μB": 1, "moment_on_the_guest_μB": 0.02, "highest_filled_orbital": {"eV": 4.61, "percent_on_the_guest": 10}, "lowest_empty_orbital": {"eV": 6.45, "percent_on_the_guest": 4}}, "-1": {"nearest_atoms_Å": {"Zr": [2.06, 2.16, 2.19], "O": [2.48, 2.57]}, "guest_off_its_site_Å": 0.32, "largest_move_of_a_host_atom_Å": 0.24, "the_cell's_moment_μB": 0, "highest_filled_orbital": {"eV": 4.72, "percent_on_the_guest": 10}, "lowest_empty_orbital": {"eV": 6.47, "percent_on_the_guest": 2}}}}}, "structure": {"host": {"relaxed_in": "r²SCAN", "relaxed_by": "our DFT code", "cell": {"a": 5.153, "b": 5.225, "c": 5.33, "beta": 99.41}, "sites": [["Zr", "4e", 0.2239, 0.0421, 0.2903], ["O", "4e", 0.0504, 0.7427, 0.5221], ["O", "4e", 0.4311, 0.167, 0.6554]], "starting_structure": "a measured one from the Crystallography Open Database"}, "defect_in_r²SCAN": {"supercell_vectors_Å": [[6.014, -5.225, -5.27], [6.014, 5.225, -5.27], [3.43, 0.0, 10.51]], "the_16_nearest_atoms_from_the_guest_by_charge_Å": {"+1": [["Zr", 1.78, -1.13, 0.33], ["Zr", -1.28, 1.6, 0.78], ["Zr", -0.81, -0.69, -1.93], ["O", -2.24, 0.49, -0.85], ["O", 0.93, -1.71, -1.55], ["O", 0.37, 0.87, -2.55], ["O", -0.44, 0.8, 2.57], ["O", 0.48, -2.53, 1.04], ["O", 0.51, 2.56, 0.97], ["O", 2.35, 0.38, 1.72], ["O", 2.77, 0.46, -0.9], ["O", -1.87, -2.19, -0.66], ["O", -2.82, 0.41, 1.74], ["O", -1.9, 3.04, -0.66], ["Zr", -3.47, -1.1, 0.34], ["Zr", 2.11, 1.96, -2.3]], "0": [["Zr", 1.74, -1.11, 0.34], ["Zr", -1.28, 1.5, 0.78], ["Zr", -0.83, -0.66, -1.92], ["O", 0.9, -1.68, -1.53], ["O", -2.32, 0.47, -0.89], ["O", 0.36, 0.88, -2.56], ["O", 0.47, -2.54, 1.05], ["O", -0.47, 0.83, 2.63], ["O", 0.53, 2.57, 1.01], ["O", 2.33, 0.39, 1.73], ["O", 2.75, 0.48, -0.89], ["O", -1.87, -2.2, -0.66], ["O", -2.94, 0.43, 1.81], ["Zr", -3.43, -1.06, 0.35], ["O", -1.94, 3.03, -0.67], ["Zr", 2.09, 1.98, -2.3]], "-1": [["Zr", -1.36, 1.27, 0.9], ["Zr", 1.61, -1.26, 0.44], ["Zr", -0.92, -0.82, -1.79], ["O", 0.8, -1.85, -1.41], ["O", -2.44, 0.32, -0.82], ["O", 0.3, 0.69, -2.51], ["O", 0.43, 2.42, 1.13], ["O", 2.68, 0.31, -0.79], ["O", -0.55, 0.69, 2.75], ["O", 2.24, 0.24, 1.82], ["O", 0.38, -2.75, 1.15], ["O", -1.96, -2.42, -0.58], ["Zr", 2.02, 1.81, -2.22], ["O", -2.01, 2.85, -0.56], ["O", -3.08, 0.28, 1.94], ["Zr", -3.45, -1.21, 0.45]]}}}, "notes": {"on all the methods": ["Charges from +1 to −1 were calculated, in a supercell of 72 atoms whose images lie 9.6 Å apart. There, at one mean-value k-point, away from Γ, VASP relaxed 65 defect structures with PBEsol, and then, with r²SCAN, the best at each charge that the defect held. A relaxation stops, often at its first step in the second functional, once it is predicted to gain under 4 meV more in the first or 8 meV in the second (16 after its first step), and that gain is counted. One that runs out of steps may have up to 50 meV left. The size correction (after Kumagai and Oba) uses a static permittivity of 17 to 23 by axis. Of the structures in PBEsol, 20 began from random distortions on the reported site, at charges of +1, 0 and −1. Where PBEsol left other forms near the best there, the lowest few were relaxed in r²SCAN too. That stage found no clearly lower state that is counted. Each of two sites of O had its own search through the charges. The numbers here are for the site O2, on which the defect costs least in r²SCAN, to within 0.05 eV, at a charge of 0.", "The levels on the other site are only for information, and are from r²SCAN's energies in the first supercell, counted from HSE06's valence-band top. On O1 it costs 0.47 eV more in mid-gap, and has (+1/0) at 4.49 eV; (0/−1) unsettled at 4.83 eV; (−1/−2) at 4.95 eV.", "Only the nearest neighbours are listed, so longer bonds may be left out.", "An element's sites are numbered in the order in which the structure lists them.", "Every value leaves out spin–orbit coupling, which in r²SCAN hardly changes the host's gap.", "The host was relaxed with its symmetry kept. On a coarser k-mesh that both codes took, VASP's gap with the supercell's PAW files differs from our DFT code's in HSE06 by +0.003 eV (+0.1%), and in DD-RSH-CAM by +0.014 eV (+0.2%).", "DD-RSH-CAM's share of exact exchange comes from the electronic permittivity in r²SCAN, and wasn't made self-consistent. Fitted to the screening in the random-phase approximation on r²SCAN's bands, its inverse range is 1.47 Å⁻¹.", "The search can still miss a lower structure. In 91 settled defects of a random sample, twelve further random starting structures at each charge that they held lowered the least energy at some Fermi level by over 0.1 eV in 11, in r²SCAN's first supercell. The median of those falls was 0.4 eV (17% of the gap), and the largest 1.9 eV. Counting unstable charges too, 27 of 424 states fell by over 0.1 eV. This record's values include no such further random structures.", "To scale any error here, 0.1 eV is 1.9% of this crystal's gap in HSE06. The tests and other runs of ours that the methods' notes cite mostly used earlier builds of the programs."], "on r²SCAN": ["Aligned by the mean electrostatic potential, HSE06's valence-band top lies 0.70 eV below r²SCAN's, and its conduction-band bottom 0.36 eV above r²SCAN's, whose gap is 4.15 eV with the supercell's settings. Unless it is said below, a deep level stays put while those edges move, so its depth changes by that edge's shift.", "With r²SCAN, VASP also relaxed the states that are stable or nearly so in a larger supercell, of 144 atoms whose images lie 12.5 Å apart, and corrected them likewise. That changed their energies by +0.01 eV at +1, +0.01 eV at 0, +0.02 eV at 0 with the electron trapped and +0.02 eV at −1. The results include those changes, while the structures and the relaxation that follows a capture are the first cell's. Any other charge takes the change of the nearest one that was repeated without a trapped carrier. Counting from the valence-band top, the first cell alone gave (+1/0) at 4.61 eV; (0/−1) unsettled at 5.11 eV.", "At the level (+1/0) the electron is localised on a single Zr (one with 1 H and 6 O neighbours). Its energy is taken from the orbital that it fills, in the distorted cell with that orbital empty, since r²SCAN would spread it out, and moves with the conduction-band bottom from r²SCAN to HSE06. The level (0/−1) isn't settled, since if the localised electron comes out too deep, it comes out too near the conduction band. The crossing (+1/−1) doesn't depend on that, and lies 4.86 eV above the valence-band top.", "At a charge of +1, it has 3 Zr at 2.14 to 2.21 Å and 2 O at 2.44 to 2.49 Å, where O had 3 Zr at 2.05 to 2.16 Å and 2 O at 2.55 to 2.58 Å. At a charge of −1, it has 3 Zr at 2.07 to 2.17 Å and 1 O at 2.46 Å, where O had 3 Zr at 2.05 to 2.16 Å and 1 O at 2.58 Å, and lies 0.3 Å off the site. At a charge of 0 the defect has the localised electron. 56% of its orbital is on one Zr, with 10% on another Zr nearby. The first Zr's 6 bonds to O, of 2.05 to 2.19 Å, change by between −0.01 and +0.11 Å, and its bond to H, of 2.19 Å, shortens by 0.07 Å.", "At a charge of 0 the defect can capture a hole from the valence-band top, which frees 4.62 eV. The atoms then move, by 1.6 amu^½ Å in mass-weighted distance, and give 0.76 eV to phonons, so the emission peaks at 3.85 eV. Of that relaxation, 0.31 eV is the correction for the cell's size, mostly for the ions' polarisation beyond it. The motion and its forces are only those within the cell. By the forces that set off that motion, the phonons' mean energy is 72 meV, and so the Huang–Rhys factor is 11. That makes the band 0.55 eV wide at half its height in the cold, and 0.59 eV at 300 K. The two states' parabolas cross 4.9 eV up, which is the classical barrier to capture without light. Any error in HSE06's gap passes into these energies. Stiff modes rule the phonons' mean energy, so the Huang–Rhys factor is a lower bound. The hole is taken from its band's edge, though by this method it first traps itself in this crystal, by 0.38 eV, which would lower the zero-phonon line by as much. In our tests of an earlier version of this method in GaN, emission peaks were 0.15 to 0.9 eV too low, or 4 to 26% of its gap.", "These numbers aren't settled, and are only for information. Counted from the valence-band top, the runs put the level (0/−1) at 5.11 eV.", "H₂ and O₂ are taken as no richer than at 1000 K and 1 bar, and all else is at 0 K. With the Fermi level less than 3.60 eV above the valence-band top its energy is below zero, so it would form until it had pushed the Fermi level back.", "The charge 0 is stable by only 0.25 eV, which is within this method's error, so it may not be stable at all. HSE06 often makes so wide a gap too narrow, by a few tenths of an eV or, in the widest, by over 2 eV, so levels may lie further from one edge or both than is given, and one just inside the true gap may be missed. The edges' error also passes into the formation energies of charged states, and of those with a shallow or localised carrier.", "The chemical potentials rest on energies at 0 K in r²SCAN, by our DFT code, of the elements, the host and any competing phases, each relaxed within its symmetry and searched for lower magnetic states in small cells. Those phases were picked from lists of known and predicted crystals by earlier calculations and learned potentials' estimates, so one may have been missed. Unmeasured cells that seem to be only the host with a little of the guest weren't counted.", "The formation energy depends only on the difference between the two chemical potentials, and other pairs may give the same.", "Between the charges +1 and −1 this H's Bader charge changes by only 0.06 e, so the carriers that make that difference probably lie mostly on the host's atoms."], "on HSE06": ["Our DFT code then relaxed the perfect cell and four of the defect's structures in HSE06, on the same lattice. The perfect cell's atoms moved by up to 0.01 Å, which gained 0.04 eV, and the defect's structures were given the same moves beforehand. The valence-band top and the gap of 5.29 eV are HSE06's by our DFT code for the crystal's own cell, whose atoms were relaxed likewise, but on a k-mesh and with its symmetry kept. That widened the gap by 0.08 eV.", "At each structure's end our DFT code searched for a lower electronic state, with the net spin free. The atoms were held in that search, so it can miss a state that is lower only once they have moved. For the states that count it found none more than 0.03 eV lower.", "With r²SCAN, VASP also relaxed the states that are stable or nearly so in a larger supercell, of 144 atoms whose images lie 12.5 Å apart, and corrected them likewise. That changed their energies by +0.01 eV at +1, +0.02 eV at 0 and +0.02 eV at −1. HSE06 wasn't run in that cell, and its energies at those charges are given the same changes. Any other charge takes the change of the nearest one that was repeated without a trapped carrier. Where its own electron is spread and not trapped, that state takes the change of the one without it.", "As the Fermi level rises through the gap, the defect's charge goes from +1 to 0, then −1. (+1/0) lies 4.90 eV above the valence-band top and 0.39 eV below the conduction-band bottom. (0/−1) lies 5.12 eV above the valence-band top and 0.17 eV below the conduction-band bottom.", "Counting from the valence-band top, the study from r²SCAN's energies, in HSE06's gap of 5.21 eV on r²SCAN's structure, has (+1/0) at 4.62 eV; (0/−1) unsettled at 5.11 eV. That study's energy at a charge of 0 isn't plain r²SCAN's, whose self-interaction tends to spread a carrier. The trapped electron's energy is taken from its orbital, as calculated in the same structure without that carrier.", "At a charge of +1, it has 3 Zr at 2.13 to 2.21 Å and 2 O at 2.45 to 2.48 Å, where O had 3 Zr at 2.05 to 2.15 Å and 2 O at 2.54 to 2.58 Å. At a charge of 0, with one unpaired electron and 47% of the atoms' spin on one Zr, it has 3 Zr at 2.11 to 2.19 Å and 2 O at 2.45 to 2.51 Å, where O had 3 Zr at 2.05 to 2.15 Å and 2 O at 2.54 to 2.58 Å. At a charge of −1, it has 3 Zr at 2.05 to 2.18 Å and 1 O at 2.47 Å, where O had 3 Zr at 2.05 to 2.15 Å and 1 O at 2.58 Å, and lies 0.3 Å off the site.", "The defect's own relaxation in HSE06 gained 0.01 eV at +1, 0.02 eV at 0 and 0.04 eV at −1. With self-interaction taken out, the study in r²SCAN traps an electron 0.59 eV from the conduction-band bottom, at a charge of 0. Methods can differ by half an eV or more on such a carrier, even on one structure.", "At a charge of 0 the defect can capture a hole from the valence-band top, which frees 4.90 eV. The atoms then move, by 1.7 amu^½ Å in mass-weighted distance, and give 0.89 eV to phonons, so the emission peaks at 4.01 eV. Of that relaxation, 0.33 eV is the correction for the cell's size, mostly for the ions' polarisation beyond it. The motion and its forces are only those within the cell. By the forces that set off that motion, the phonons' mean energy is 69 meV, and so the Huang–Rhys factor is 13. That makes the band 0.58 eV wide at half its height in the cold, and 0.63 eV at 300 K. The two states' parabolas cross 4.5 eV up, which is the classical barrier to capture without light. Any error in HSE06's gap passes into these energies. Stiff modes rule the phonons' mean energy, so the Huang–Rhys factor is a lower bound. This hybrid's light, as it's calculated here, wasn't checked against measurement.", "The charge 0 is stable by only 0.11 eV, which is within this method's error, so it may not be stable at all. HSE06 often makes so wide a gap too narrow, by a few tenths of an eV or, in the widest, by over 2 eV, so levels may lie further from one edge or both than is given, and one just inside the true gap may be missed."], "on DD-RSH-CAM": ["Our DFT code then relaxed the perfect cell and four of the defect's structures in DD-RSH-CAM, on the same lattice. The perfect cell's atoms moved by up to 0.06 Å, which gained 0.17 eV, and the defect's structures were given the same moves beforehand. The valence-band top and the gap of 6.33 eV are DD-RSH-CAM's by our DFT code for the crystal's own cell, whose atoms were relaxed likewise, but on a k-mesh and with its symmetry kept. That widened the gap by 0.17 eV. DD-RSH-CAM's share of exact exchange falls from 100% at short range to 21% at long range, which is the inverse of the crystal's electronic permittivity, and is half way between at 0.3 Å. Where a band edge is made of d levels whose shell isn't full, DD-RSH-CAM's gap can be far too wide: by 1 to 3 eV in the monoxides from MnO to NiO (Liu et al., 2020, J. Phys.: Condens. Matter 32, 015502). In our tests it is 0.7 eV too wide in TiO₂, whose shell is empty, and in LiCoO₂, whose cobalt has no moment, it is 6.5 eV where HSE06 gives 4.2.", "At each structure's end our DFT code searched for a lower electronic state, with the net spin free. The atoms were held in that search, so it can miss a state that is lower only once they have moved. For the states that count it found none more than 0.03 eV lower.", "With r²SCAN, VASP also relaxed the states that are stable or nearly so in a larger supercell, of 144 atoms whose images lie 12.5 Å apart, and corrected them likewise. That changed their energies by +0.01 eV at +1, +0.02 eV at 0 and +0.02 eV at −1. DD-RSH-CAM wasn't run in that cell, and its energies at those charges are given the same changes. Any other charge takes the change of the nearest one that was repeated without a trapped carrier. Where its own electron is spread and not trapped, that state takes the change of the one without it.", "As the Fermi level rises through the gap, the defect's charge goes from +1 to 0, then −1. (+1/0) lies 5.60 eV above the valence-band top and 0.73 eV below the conduction-band bottom. (0/−1) lies 5.85 eV above the valence-band top and 0.48 eV below the conduction-band bottom.", "Counting from the valence-band top, the study from r²SCAN's energies, in HSE06's gap of 5.2 eV, has (+1/0) at 4.62 eV; (0/−1) unsettled at 5.11 eV. That puts (+1/0) 0.59 eV below HSE06's conduction-band bottom. That study's energy at a charge of 0 isn't plain r²SCAN's, whose self-interaction tends to spread a carrier. The trapped electron's energy is taken from its orbital, as calculated in the same structure without that carrier.", "At a charge of +1, it has 3 Zr at 2.13 to 2.22 Å and 2 O at 2.45 to 2.48 Å, where O had 3 Zr at 2.05 to 2.14 Å and 2 O at 2.53 to 2.56 Å. At a charge of 0, with one unpaired electron and 51% of the atoms' spin on one Zr, it has 3 Zr at 2.12 to 2.19 Å and 2 O at 2.45 to 2.51 Å, where O had 3 Zr at 2.05 to 2.14 Å and 2 O at 2.53 to 2.56 Å. At a charge of −1, it has 3 Zr at 2.06 to 2.19 Å and 1 O at 2.48 Å, where O had 3 Zr at 2.05 to 2.14 Å and 1 O at 2.56 Å, and lies 0.3 Å off the site.", "The defect's own relaxation in DD-RSH-CAM gained 0.01 eV at +1, 0.02 eV at 0 and 0.06 eV at −1. With self-interaction taken out, the study in r²SCAN traps an electron 0.59 eV from the conduction-band bottom, at a charge of 0. Methods can differ by half an eV or more on such a carrier, even on one structure.", "At a charge of 0 the defect can capture a hole from the valence-band top, which frees 5.60 eV. The atoms then move, by 1.7 amu^½ Å in mass-weighted distance, and give 0.96 eV to phonons, so the emission peaks at 4.64 eV. Of that relaxation, 0.33 eV is the correction for the cell's size, mostly for the ions' polarisation beyond it. The motion and its forces are only those within the cell. By the forces that set off that motion, the phonons' mean energy is 71 meV, and so the Huang–Rhys factor is 13. That makes the band 0.61 eV wide at half its height in the cold, and 0.65 eV at 300 K. The two states' parabolas cross 5.6 eV up, which is the classical barrier to capture without light. Any error in DD-RSH-CAM's gap passes into these energies. Stiff modes rule the phonons' mean energy, so the Huang–Rhys factor is a lower bound. This hybrid's light, as it's calculated here, wasn't checked against measurement."]}, "run_times": ["HSE06 single point, with a search for lower states, in our DFT code, 2 runs (72 atoms): 9 to 25 s each on one H200.", "HSE06 relaxation, with a search for lower states, in our DFT code, 5 runs (72 atoms): 11 to 25 s each on one H200.", "HSE06 band edges of the host in our DFT code (12 atoms): 12 s on 16 vCPUs (AMD EPYC).", "HSE06 relaxation of the host's own cell in our DFT code (12 atoms): 41 s on 8 vCPUs (AMD EPYC).", "HSE06 band edges of the host in our DFT code (12 atoms): 31 s on 8 vCPUs (Intel Xeon).", "DD-RSH-CAM single point, with a search for lower states, in our DFT code, 2 runs (72 atoms): 12 to 23 s each on one H200.", "DD-RSH-CAM relaxation, with a search for lower states, in our DFT code, 5 runs (72 atoms): 24 to 36 s each on one H200.", "DD-RSH-CAM band edges of the host in our DFT code (12 atoms): 20 s on 16 vCPUs (AMD EPYC).", "DD-RSH-CAM relaxation of the host's own cell in our DFT code (12 atoms): 230 s on 8 vCPUs (Intel Xeon).", "DD-RSH-CAM band edges of the host in our DFT code (12 atoms): 51 s on 8 vCPUs (AMD EPYC).", "HSE06 single point of a reference in our DFT code, 2 runs (2 atoms): 5 to 10 s each on 8 vCPUs (AMD EPYC).", "r²SCAN single point, with a search for lower states, in our DFT code, 4 runs (72 atoms): 43 to 108 s each on 8 vCPUs (AMD EPYC).", "r²SCAN single point of a reference in our DFT code, 2 runs (2 atoms): 4 to 9 s each on 8 vCPUs (AMD EPYC)."]}